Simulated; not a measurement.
{"formula": "C12H14CaN4O8", "space_group": "C2/c", "property": "effective masses", "method": {"name": "r²SCAN+rVV10 without spin–orbit coupling or phonons, as the bare bands' conductivity masses, averaged over each edge's carriers at 300 K", "program": "The DFT code and BoltzTraP2 26.3.1"}, "notes": ["A carrier's mass is the harmonic mean over directions.", "The distance to the next band is the least at one k-point, among the states within 0.1 eV of the edge.", "A density-of-states mass gives the effective density of states at 300 K, and can lie under the conductivity mass where a band isn't parabolic.", "Values are capped at 50 mₑ. A heavier mass is only rough, and the interpolation's noise can make it far too light.", "Coordinates of k are in the reciprocal axes of the conventional cell.", "The remaining notes are on the crystal's structure and ground state.", "In a crystal of molecules, the gap in r²SCAN+rVV10 was typically 35 to 45% narrower than by G₀W₀ in our tests."], "caution": "Some of these results are doubtful; see the notes after them.", "values": {"electron_mass_mₑ": 28, "electron_masses_by_direction_mₑ": {"at 5° from a": 17, "along b": 36, "at 5° from the normal to the ab plane": 49}, "electron_density_of_states_mass_mₑ": 12, "effective_density_of_conduction_states_at_300_K_per_cm3": 1.1e+21, "conduction_bottom_at": "zone-boundary point k = (1, 0, 0)", "distance_to_the_next_conduction_band_eV": 0.0, "hole_mass_mₑ": 3.2, "hole_masses_by_direction_mₑ": {"along a": 2.0, "along b": 2.3, "normal to the ab plane": "over 50"}, "hole_density_of_states_mass_mₑ": 5.6, "effective_density_of_valence_states_at_300_K_per_cm3": 3.4e+20, "valence_top_at": "zone-boundary point k = (0.5, 0.5, 0)", "distance_to_the_next_valence_band_eV": 0.0}, "structure": {"cell": {"a": 13.419, "b": 8.24, "c": 15.647, "beta": 113.36}, "sites": [["Ca", "4e", 0, 0.152, 0.25], ["C", "8f", -0.0015, 0.2132, 0.0329], ["C", "8f", 0.0278, 0.275, 0.5556], ["C", "8f", 0.1085, 0.3928, 0.5882], ["C", "8f", 0.1298, 0.3712, 0.4437], ["C", "8f", 0.1597, 0.4419, 0.5313], ["C", "8f", 0.1866, 0.4229, 0.3826], ["O", "8f", 0.1042, 0.0884, 0.8308], ["O", "8f", 0.1453, 0.3363, 0.2974], ["O", "8f", 0.1381, -0.0003, 0.2146], ["O", "8f", 0.2248, 0.2102, 0.7935], ["N", "8f", 0.0514, 0.2593, 0.4116], ["N", "8f", 0.156, 0.101, 0.7794], ["H", "8f", 0.0154, 0.2332, 0.903], ["H", "8f", 0.0625, 0.1237, 0.062], ["H", "8f", 0.1301, 0.446, 0.6566], ["H", "8f", 0.1763, 0.446, 0.8697], ["H", "8f", 0.2009, 0.3272, 0.2712], ["H", "8f", 0.222, 0.5347, 0.5528], ["H", "8f", 0.2739, 0.4009, 0.419]], "relaxed_in": "r²SCAN+rVV10", "starting_structure": "a measured one from the Crystallography Open Database"}, "ground_state": {"method": "r²SCAN+rVV10", "program": "dft", "energy_above_hull_meV_per_atom": 411, "magnetic_order": "none"}, "notes_on_the_results": {"notes": ["Holes, whose edge lies at the zone-boundary point k = (0.5, 0.5, 0): 2.05 mₑ along a, 2.28 along b and over 1500 normal to the ab plane, with a harmonic mean of 3.23. Their density-of-states mass, with all bands and valleys, is 5.63 mₑ. At the edge's own wavevector, the next band lies 0.24 eV lower. Among the states within 0.1 eV of the edge, that vertical distance falls to zero.", "HSE06 puts the valence top at zone-boundary point k = (0.5, 0.5, −0.5), so the holes' masses may differ from these.", "The remaining notes are on the crystal's structure and ground state.", "Its volume ends 6% smaller than in the measured structure from which it began. The calculation leaves out thermal and zero-point expansion."], "on_the_method": {"known_error": "We have no test on crystals of molecules or on bands as narrow as its electrons' and holes', whose masses depend strongly on the functional, and whose real carriers often hop as small polarons."}}, "run_times": {"this_property": ["r²SCAN+rVV10 single point with band energies, 7 runs (78 atoms, 15 k-points): from 9 s (bands at 1 k-point) to 1.9 min (bands at 320 k-points) on 16 vCPUs (Intel Xeon), summing to 7.5 min.", "BoltzTraP2, band interpolation and Boltzmann transport (78 atoms, 10 bands, 455 irreducible k-points): 11 s on 4 vCPUs (AMD EPYC).", "Together these used 2.0 vCPU-hours."]}}